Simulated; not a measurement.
{"formula": "NaTbGeO4", "space_group": "Pnma", "property": "lattice thermal conductivity", "of": {"temperature_K": 600}, "method": {"name": "the phonons' Boltzmann equation with three-phonon, four-phonon and isotope scattering, and wave-like tunnelling between branches, on forces from r²SCAN", "program": "Our DFT code, phono3py 4.13 and FourPhonon 1.3, with our own scripts for the force constants", "known_error": "In our test of r²SCAN near 300 K on 7 crystals with such strongly damped phonons, it was typically a factor of 1.4 from the measured value, and mostly too low."}, "notes": ["The crystal is taken as perfectly ordered, and any mixing of its elements on one kind of site, as in a solid solution, would usually lower the conductivity, and greatly if their masses differ widely.", "The conductivity is a mean over directions, for the perfect lattice as it is at 0 K, whether or not that survives to this temperature.", "The force constants were fitted to the forces in 50 randomly displaced supercells, with Born charges found by perturbation theory in our DFT code with r²SCAN.", "The strongest bonds set the cubic forces' share, which says little of a loosely held atom.", "The carriers' medians are weighted by the heat that each mode carries, and that of the free path needn't be the product of the other two. These medians follow whichever modes still carry the heat, so more scattering can raise them.", "Branches are counted from the lowest at each wavevector.", "The phonons' mesh has 189 wavevectors, and a listed mode's share of the heat is that of all its equivalent wavevectors together. The modes nearest Γ also stand for the longer waves that the mesh misses, so their shares, and those of the lowest frequencies, depend on the mesh.", "Tunnelling between branches is in the conductivity, and is left out of the shares of the heat and of the medians.", "The 4f levels of Tb, which scatter phonons and hold heat in a real crystal, are left out.", "Wavevectors q are in the reciprocal axes of the conventional cell.", "Our tests of these vibrations against measurement had no crystal with a partly filled 4f shell in the core.", "The remaining notes are on the crystal's structure and ground state.", "Tb is calculated as trivalent, with its 4f electrons held in the core, so their moment and levels are left out. Its PAW file is pslibrary's, regenerated with an added f projector that was set by agreement with VASP.", "Tb's filled 4f level can really lie above the anions' bands, and narrow the gap greatly.", "The gap in r²SCAN is usually too narrow, unless a real 4f level lies inside it."], "caution": "Some of these results are doubtful; see the notes after them.", "values": {"conductivity_W_per_m_K": 2.2, "conductivity_by_axis_W_per_m_K": {"a": 1.9, "b": 2.7, "c": 2.1}, "isotopically_pure_conductivity_W_per_m_K": 2.2, "conductivity_in_100_nm_grains_W_per_m_K": 1.9, "conductivity_by_axis_within_one_100_nm_grain_W_per_m_K": {"a": 1.6, "b": 2.3, "c": 1.7}, "frequency_below_which_heat_is_carried_in_100_nm_grains_cm-1": {"50%": 63, "90%": 217}, "percent_of_heat_by_the_lowest_three_branches_in_100_nm_grains": 58, "lattice_thermal_diffusivity_mm2_per_s": 0.81, "isochoric_heat_capacity_MJ_per_m3_K": 2.75, "heat_carriers": {"median_free_path_nm": 14, "median_speed_km_per_s": 2.6, "median_lifetime_ps": 5.3, "percent_of_heat_capacity_that_carries_half_the_heat": 0.76}, "frequency_below_which_heat_is_carried_cm-1": {"50%": 53, "90%": 156}, "percent_of_heat_by_frequency_cm-1": {"0 to 50": 46, "50 to 100": 36, "100 to 150": 8, "150 to 200": 2, "200 to 250": 1, "250 to 300": 1, "300 to 350": 0, "350 to 400": 1, "400 to 450": 1, "over 450": 5}, "percent_of_heat_by_branch": {"1": 28, "2": 26, "3": 12, "4": 7, "5": 6, "6": 1, "7 to 84": 21}, "modes_that_carry_the_most_heat": [{"branch": 1, "at": "q = (0, 1/7, 1/9)", "equivalent_wavevectors": 4, "frequency_cm-1": 30, "speed_km_per_s": 2.8, "lifetime_ps": 37, "percent_of_heat": 5.2}, {"branch": 3, "at": "q = (0, 1/7, 0)", "equivalent_wavevectors": 2, "frequency_cm-1": 39, "speed_km_per_s": 5.1, "lifetime_ps": 14, "percent_of_heat": 3.5}, {"branch": 1, "at": "q = (1/3, 1/7, 0)", "equivalent_wavevectors": 4, "frequency_cm-1": 35, "speed_km_per_s": 2.8, "lifetime_ps": 20, "percent_of_heat": 3.4}, {"branch": 2, "at": "q = (1/3, 0, 1/9)", "equivalent_wavevectors": 4, "frequency_cm-1": 34, "speed_km_per_s": 2.8, "lifetime_ps": 20, "percent_of_heat": 3.4}, {"branch": 1, "at": "q = (1/3, 1/7, 1/9)", "equivalent_wavevectors": 8, "frequency_cm-1": 40, "speed_km_per_s": 2.7, "lifetime_ps": 11, "percent_of_heat": 3.0}, {"branch": 2, "at": "q = (1/3, 1/7, 1/9)", "equivalent_wavevectors": 8, "frequency_cm-1": 41, "speed_km_per_s": 2.7, "lifetime_ps": 10, "percent_of_heat": 2.8}, {"branch": 3, "at": "q = (0, 0, 1/9)", "equivalent_wavevectors": 2, "frequency_cm-1": 37, "speed_km_per_s": 5.1, "lifetime_ps": 12, "percent_of_heat": 2.8}, {"branch": 2, "at": "q = (0, 1/7, 0)", "equivalent_wavevectors": 2, "frequency_cm-1": 22, "speed_km_per_s": 3.0, "lifetime_ps": 30, "percent_of_heat": 2.7}], "heat_capacity_weighted_anharmonic_linewidth_percent_of_frequency": 4.9, "cubic_forces_at_classical_thermal_displacements_percent_of_harmonic": 22, "four_phonon_percent_of_heat_carrying_phonons_scattering": 10, "tunnelling_percent_of_conductivity": 19}, "structure": {"cell": {"a": 11.459, "b": 6.47, "c": 5.274}, "sites": [["Na", "4a", 0, 0, 0], ["Tb", "4c", 0.2223, 0.25, 0.4973], ["Ge", "4c", 0.4038, 0.25, 0.0574], ["O", "4c", 0.0453, 0.25, 0.3212], ["O", "4c", 0.3908, 0.25, 0.7309], ["O", "8d", 0.1723, 0.543, 0.7093]], "relaxed_in": "r²SCAN", "starting_structure": "a calculated one from the Materials Project"}, "ground_state": {"method": "r²SCAN", "program": "our DFT code", "energy_above_hull_meV_per_atom": 0, "magnetic_order_without_4f_moments": "none"}, "notes_on_the_results": {"notes": ["The conductivity would be 10% higher without four-phonon scattering, and unchanged in the relaxation-time approximation.", "Our own correction for the longest sound waves, which phono3py's mesh samples poorly, gives 12% of the conductivity.", "The grains' walls are taken to scatter every phonon. The conductivity in grains includes 0.42 W/(m K) of tunnelling, which was calculated again with the walls' scattering added to the modes' widths. The values by axis within one grain include tunnelling.", "Tunnelling isn't calculated again for the mean values without four-phonon scattering and with one isotope of each element, but is held at 0.42 W/(m K).", "By the fitted force constants, the lowest optical mode at Γ is 61 cm⁻¹, moving the atoms mostly along b, with 75% of its kinetic energy on Tb, 15% on Ge and 10% on O; and the lowest mode of the waves that double the cell, at q = (1/2, 0, 0), is 40 cm⁻¹, moving the atoms mostly along b, with 57% of its kinetic energy on Tb, 21% on Ge and 17% on O. A mode can be low because its atoms are heavy, so these shares needn't show which atom is held most loosely.", "At 600 K its phonons are strongly damped. Heat then also shifts their frequencies, which is left out, and can change the value by a third or more.", "A separate calculation of its harmonic spectrum, by frozen waves, found no imaginary mode at its own wavevectors."]}, "run_times": {"this_property": ["Drawing of randomly displaced supercells: 2 s on 4 vCPUs (AMD EPYC).", "Our DFT code, r²SCAN single point, 50 runs: from 9 s (140 atoms, 1 k-point) to 38 s (140 atoms, 6 k-points) on 16 vCPUs (AMD EPYC), summing to 14 min.", "Our DFT code, r²SCAN single point, 4 runs (84 atoms, 2 k-points): 20 to 24 s each on 4 vCPUs (AMD EPYC), summing to 87 s.", "Our DFT code, r²SCAN DFPT permittivity and Born charges with their ground state (28 atoms, 24 k-points, 96-point k-mesh for the field's response in a reduced basis): 3.2 min on 16 vCPUs (AMD EPYC).", "phono3py and FourPhonon, phonon Boltzmann transport with three-phonon scattering and randomly sampled four-phonon processes, after a fit of force constants to given forces (28 atoms, 189 three-phonon q-points): 4.2 min on 16 vCPUs (AMD EPYC).", "Together these used 5.8 vCPU-hours."]}}